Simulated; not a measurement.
{"formula": "Mo2SeS3", "space_group": "P3m1", "property": "point defect", "of": {"defect": "S on Mo's site", "site": ["Mo", "1a", 0, 0, 0]}, "method": {"name": "r²SCAN+rVV10 supercell at one k-point, searched from several starting structures in PBEsol, corrected for its size, and set against HSE06's band edges", "program": "VASP 6.6.1, with our DFT code for the band edges and the permittivity, and pydefect 0.10.1 for the correction", "known_error": "This sort of defect wasn't checked systematically, but donors' levels deeper than 0.1 eV were 0.4 eV from measured ones on average, and anion vacancies' 0.6 eV; formation energies were 0.5 eV off for Schottky and Frenkel pairs, nearly all in halides, and a like calculation of neutral oxygen vacancies was 0.8 eV off."}, "notes": ["Charges from +2 to −2 were calculated, in a supercell of 54 atoms whose images lie 9.6 Å apart. There, at one mean-value k-point, away from Γ, VASP relaxed 16 defect structures with PBEsol, and then, with r²SCAN+rVV10, the best at each charge that the defect held. A relaxation stops, often at its first step in the second functional, once it is predicted to gain under 4 meV more in the first or 8 meV in the second, and that gain is counted. One that runs out of steps may have up to 50 meV left. The size correction (after Kumagai and Oba) uses a static permittivity of 6.1 to 15.4 by axis. Of two sites it is on the one that is lowest at a charge of +2, by 0.87 eV in PBEsol. Its other charges were started only there, and on another site its levels may differ.", "Only the nearest neighbours are listed, so longer bonds may be left out."], "caution": "Some of these results are doubtful; see the notes after them.", "structure": {"cell": {"a": 3.205, "c": 12.595}, "sites": [["Mo", "1a", 0, 0, 0], ["Mo", "1b", "1/3", "2/3", 0.4899], ["Se", "1a", 0, 0, 0.6252], ["S", "1a", 0, 0, 0.3682], ["S", "1b", "1/3", "2/3", 0.1228], ["S", "1b", "1/3", "2/3", 0.8773]], "relaxed_in": "r²SCAN+rVV10", "starting_structure": "a calculated one from the Materials Project"}, "values": {"host_band_gap_eV": 1.17, "stable_charges": [0, -1], "further_charges_may_be_stable": true, "transition_levels": [{"charges": "0/-1", "above_valence_band_eV": 0.71, "below_conduction_band_eV": 0.46}], "formation_energy_with_fermi_level_at_valence_band_top_eV": {"0": 4.25, "-1": 4.97, "-2": 6.29}, "formation_energy_with_fermi_level_in_mid_gap_eV": 4.25, "growth_for_these_energies": {"favours_the_defect": "most", "chemical_potentials_from_elements_at_0_K_eV": {"S": -0.35, "Mo": -2.27}, "in_equilibrium_with": ["the phases into which the crystal would decompose, in its place", "elemental Se", "solid MoS₂ from the Materials Project"]}, "opposite_growth": {"chemical_potentials_from_elements_at_0_K_eV": {"S": -1.49, "Mo": 0.0}, "in_equilibrium_with": ["the phases into which the crystal would decompose, in its place", "elemental Mo", "solid Mo₃Se₄S₂ from our own calculations"], "adds_to_formation_energy_eV": 3.4}, "unpaired_electrons": {"0": 0, "-1": 1}, "capture_of_a_carrier": {"charge_before": -1, "captures": "hole", "zero_phonon_line_eV": 0.71, "relaxation_energy_eV": 0.03, "mean_phonon_energy_meV": null, "huang_rhys_factor": null, "classical_barrier_to_nonradiative_capture_eV": null, "emission_peak_if_radiative_eV": 0.68, "emission_width_at_300_K_eV": 0.1}}, "ground_state": {"method": "r²SCAN+rVV10", "program": "our DFT code", "energy_above_hull_meV_per_atom": 7, "magnetic_order": "none"}, "notes_on_the_results": {"notes": ["Aligned by the mean electrostatic potential, HSE06's valence-band top lies 0.26 eV below r²SCAN+rVV10's, and its conduction-band bottom 0.08 eV above r²SCAN+rVV10's, whose gap is 0.83 eV with the supercell's settings. Unless it is said below, a deep level stays put while those edges move, so its depth changes by that edge's shift.", "At a charge of 0, it has 4 S at 2.30 Å and 2 Mo at 2.61 Å, where Mo had 6 S at 2.41 Å, and lies 0.8 Å off the site. At a charge of −1, with one unpaired electron and 71% of the atoms' spin on two Mo, it has 4 S at 2.29 to 2.32 Å and 2 Mo at 2.61 Å, where Mo had 6 S at 2.41 Å, and lies 0.8 Å off the site.", "These energies put the crystal 7 meV per atom above its competing phases of other formulas, which is within the functional's error, so it is taken as level with them, which narrows the chemical potentials' range or fixes them.", "At a charge of −1 the defect can capture a hole from the valence-band top, which frees 0.71 eV. The atoms then move, by 1.1 amu^½ Å in mass-weighted distance, and give 0.03 eV to phonons, so the emission peaks at 0.68 eV. They relax too little within the cell for the phonons' energy to be told from noise, but by a classical estimate the band is 0.10 eV wide at half its height at 300 K. As it came, that energy is 37 meV, for a Huang–Rhys factor of 0.9, which is only for information. The two states' parabolas cross 3.6 eV up, which is the classical barrier to capture without light. Any error in HSE06's gap passes into these energies. With so little relaxation the barrier can't be told from noise either. In our tests in GaN, this method's emission peaks were 0.15 to 0.9 eV too low.", "By a count of its electrons it could be a donor, but no run at a positive charge gave a state that is counted. r²SCAN's valence band lies above HSE06's, and may cover a donor level. So any level near that band may be wrong, and a positive charge may be stable.", "The remaining notes are on the crystal's structure and ground state.", "An estimate puts this formula's other structure higher. It rests on a stored DFT result in our DFT code's r²SCAN, shifted by a fit to the scale of our DFT code's r²SCAN+rVV10. Only the shift depends on a structure that a learned potential relaxed.", "At its size, the gap in r²SCAN+rVV10 is typically 20 to 40% too narrow, by our tests, and can be under half the real one."]}, "run_times": {"this_property": ["Our DFT code, r²SCAN single point, 2 runs (6 atoms): 5 s (98 k-points) and 9 s (432 k-points) on 4 vCPUs (Intel Xeon).", "Our DFT code, r²SCAN single point with band energies, 3 runs (6 atoms, 225 k-points): from 6 s (bands at 4 k-points) to 17 s (bands at 179 k-points) on 4 vCPUs, summing to 31 s.", "Our DFT code, HSE06 single point with band energies (6 atoms, 225 k-points, bands at 2 k-points): 55 s on 16 vCPUs (AMD EPYC).", "Our DFT code, HSE06 single point (6 atoms, 225 k-points): 40 s on 16 vCPUs (AMD EPYC).", "Our DFT code, r²SCAN DFPT Γ-point phonons, permittivity and Born charges with their ground state (6 atoms, 225 k-points, 225-point k-mesh for the density and further k-points of its own for the field's response): 19 s on 16 vCPUs (AMD EPYC).", "pydefect, finite-size charge corrections, 14 runs: 2 to 3 s each on 4 vCPUs (AMD EPYC), summing to 34 s.", "Its runs, timed or not, include those on the perfect crystal, and any on an element, but not those behind its hull of competing phases."]}}